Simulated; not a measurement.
{"formula": "CsTl2Sb2Cl9", "space_group": "P-3m1", "property": "lattice thermal conductivity", "of": {"temperature_K": 300}, "method": {"name": "harmonic phonons by finite displacements in r²SCAN+rVV10", "program": "Our DFT code for the forces and phonopy 4.13 for the interpolation, with our own scripts for the force constants and sums", "known_error": "In our tests of r²SCAN, 11 of 136 crystals with a measured structure had an imaginary mode, and in 7 crystals whose lowest mode was at 20i to 73i cm⁻¹, VASP's lay within 9 cm⁻¹ of it."}, "notes": ["The vibrations are calculated without spin–orbit coupling, which can shift them with such heavy atoms.", "The remaining notes are on the crystal's structure and ground state.", "Without spin–orbit coupling, the gap in r²SCAN+rVV10 of a halide of Tl or Pb is typically about 10% too narrow.", "With spin–orbit coupling a gap in r²SCAN+rVV10 is usually too narrow, so it needn't be nearer the real one than the gap without."], "caution": "Some of these results are doubtful; see the notes after them.", "values": {"conductivity_W_per_m_K": null}, "structure": {"cell": {"a": 7.362, "c": 9.059}, "sites": [["Cs", "1a", 0, 0, 0], ["Tl", "2d", "1/3", "2/3", 0.357], ["Sb", "2d", "1/3", "2/3", 0.8074], ["Cl", "3e", 0.5, 0, 0], ["Cl", "6i", 0.1701, 0.8299, 0.6518]], "relaxed_in": "r²SCAN+rVV10", "starting_structure": "a calculated one, made by putting other elements into a structure from the Materials Project or the Crystallography Open Database and relaxing it with the learned potential PET-OMat"}, "ground_state": {"method": "r²SCAN+rVV10", "program": "our DFT code", "energy_above_hull_meV_per_atom": 24, "magnetic_order": "none"}, "notes_on_the_results": {"notes": ["No conductivity was calculated, since the Boltzmann equation needs every phonon to be real.", "There are imaginary modes at 4 of the 4 wavevectors that were calculated. The lowest calculated mode is 43i cm⁻¹ at A. It has 97% of its kinetic energy on Cl. Cl moves furthest. So the crystal would distort at 0 K, unless zero-point motion prevents it. Heat can make such a structure stable, which harmonic phonons can't show."]}, "run_times": {"this_property": ["Our DFT code, r²SCAN+rVV10 single point (14 atoms, 72 k-points): 30 s on 4 vCPUs (Intel Xeon).", "Our DFT code, r²SCAN+rVV10 single point, 47 runs: from 6 s to 80 s (both of those: 14 atoms, 72 k-points) on 16 vCPUs, summing to 25 min.", "Our DFT code, r²SCAN DFPT permittivity and Born charges with their ground state (14 atoms, 36 k-points, further k-points of its own for the field's response): 40 s on 16 vCPUs (Intel Xeon).", "phonopy, phonon spectrum and thermal properties from given force constants (14 atoms): 4 s on 4 vCPUs (AMD EPYC).", "phonopy, phonon density of states from given force constants (14 atoms): 2 s on 4 vCPUs (AMD EPYC).", "Together these used 7.0 vCPU-hours."]}}